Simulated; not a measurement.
{"formula": "K2RhF8", "space_group": "C2/m", "property": "effective masses", "method": {"name": "r²SCAN without spin–orbit coupling or phonons, as the bare bands' conductivity masses, averaged over each edge's carriers at 300 K", "program": "The DFT code and BoltzTraP2 26.3.1"}, "notes": ["A carrier's mass is the harmonic mean over directions.", "The distance to the next band is the least at one k-point, among the states within 0.1 eV of the edge.", "The masses are averaged over magnetic domains.", "The moments are held in their order, which a real crystal may have lost at 300 K. Another order, even of nearly the same energy, can halve or double a heavy mass.", "Values are capped at 50 mₑ. A heavier mass is only rough, and the interpolation's noise can make it far too light.", "The remaining notes are on the crystal's structure and ground state.", "r²SCAN can choose the wrong magnetic order, or give one to a crystal that really has none."], "caution": "Some of these results are doubtful; see the notes after them.", "values": {"electron_mass_mₑ": "over 50", "electron_masses_by_direction_mₑ": {"at 11° from the normal to the bc plane": "over 50", "along b": "over 50", "at 11° from c": "over 50"}, "electron_density_of_states_mass_mₑ": 39, "effective_density_of_conduction_states_at_300_K_per_cm3": 6.2e+21, "distance_to_the_next_conduction_band_of_its_spin_eV": 0.0, "hole_mass_mₑ": "over 50", "hole_masses_by_direction_mₑ": {"at 30° from the normal to the ab plane": "over 50", "along b": "over 50", "at 11° from [10−1]": "over 50"}, "hole_density_of_states_mass_mₑ": 27, "effective_density_of_valence_states_at_300_K_per_cm3": 3.5e+21, "distance_to_the_next_valence_band_of_its_spin_eV": 0.24}, "structure": {"cell": {"a": 10.997, "b": 7.95, "c": 4.905, "beta": 114.46}, "sites": [["K", "4i", 0.3309, 0, 0.693], ["Rh", "2a", 0, 0, 0], ["F", "4i", 0.1022, 0, 0.7852], ["F", "4i", 0.4291, 0, 0.2936], ["F", "8j", 0.114, 0.1657, 0.2529]], "relaxed_in": "r²SCAN", "starting_structure": "a calculated one from the Alexandria database"}, "ground_state": {"method": "r²SCAN", "program": "dft", "energy_above_hull_meV_per_atom": 31, "magnetic_order": "antiferromagnetic"}, "notes_on_the_results": {"notes": ["Electrons: 200 mₑ at 11° from the normal to the bc plane, 300 along b and 930 at 11° from c, with a harmonic mean of 320. Their density-of-states mass, with all bands and valleys, is 39.4 mₑ. At the edge's own wavevector, the next band of its spin lies 0.01 eV higher. Among the states within 0.1 eV of the edge, that vertical distance falls to zero.", "Holes: 260 mₑ at 30° from the normal to the ab plane, 280 along b and 1300 at 11° from [10−1], with a harmonic mean of 370. Their density-of-states mass, with all bands and valleys, is 27.0 mₑ. At the edge's own wavevector, the next band of its spin lies 0.29 eV lower. Among the states within 0.1 eV of the edge, that vertical distance falls to about 0.24 eV.", "The gap of these bands, 0.51 eV, is well under HSE06's, 2.16, so their edges may be other states than the real ones, or have other shapes.", "The magnetic cell is twice as large as the crystal's primitive cell. That folds the bands, so the next band can be the same one, brought from another wavevector.", "The remaining notes are on the crystal's structure and ground state.", "Without a U, the gap in r²SCAN of a compound with moments on an open d shell can be several times too narrow.", "The ground state leaves out spin–orbit coupling, which is strong on Rh, and can change or remove the moments, and with them the order and any gap."], "on_the_method": {"known_error": "We have no test on magnets or on bands as narrow as its electrons' and holes', whose masses depend strongly on the functional, and whose real carriers often hop as small polarons."}}, "run_times": {"this_property": ["r²SCAN single point with band energies, 4 runs (22 atoms, 112 k-points, spin-polarised): from 45 s (bands at 32 k-points) to 1.9 min (bands at 320 k-points) on 16 vCPUs (Intel Xeon), summing to 5.0 min.", "BoltzTraP2, band interpolation and Boltzmann transport (22 atoms, 10 bands, 82 irreducible k-points): 4 s on 4 vCPUs (Intel Xeon).", "Together these used 81 vCPU-minutes."]}}